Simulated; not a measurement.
{"formula": "BaCu2O2", "space_group": "I4_1/amd", "property": "thermal expansion", "method": {"name": "the quasi-harmonic approximation to first order (Grüneisen's relation), by finite displacements in r²SCAN", "program": "The DFT code for the forces and stresses, with our own scripts for the phonons and their sums", "known_error": "In our test of r²SCAN on 31 insulators without moments, mostly simple and all bonded in three dimensions, the mean coefficient near 300 K was typically 9% from the measured one, and nine in ten were within 20%, while the seven whose axes were compared, all uniaxial, were typically 1 × 10⁻⁶/K off along an axis and 4 at worst, which a crystal that expands more may exceed."}, "notes": ["The phonons are frozen waves at 3 special wavevectors, in supercells of up to 40 atoms, with the crystal pulled and pushed by up to 0.8%.", "The modes and the stiffness are kept as at 0 K, so above 300 K a real crystal's coefficient usually rises further than these do.", "The full quasi-harmonic approximation, which lets the crystal soften as it swells, tends to overshoot in insulators. Here the full approximation takes each frequency as a straight line in the strain. In our test on seven cubic crystals, a fifth to a third of its rise over the first-order value came from that simplification.", "The listed modes are at the volume of 0 K, and their Grüneisen parameters are for pressure from all sides. A single mode's is less sure than a group's, above all at a low frequency.", "Left out are defects, melting and other changes of phase, and any anharmonicity beyond the modes' shift with strain.", "A mean coefficient is over the directions, and at one temperature unless a range is named. The bulk moduli are Reuss's bound. Those at 0 and 300 K are the static lattice's at those temperatures' volumes, so they have only the softening that comes from swelling. The modes are grouped by frequency, and their Grüneisen parameters are weighted by heat capacity. Those, the thermal pressures and any compliances are at the volume of 0 K with zero-point motion, and the mean coefficient is the thermal pressure over three times the modulus there.", "Wavevectors q are in the reciprocal axes of the conventional cell.", "The remaining notes are on the crystal's structure and ground state.", "r²SCAN puts Cu's and Ag's filled d levels too high, so such a compound's gap is typically 0.8 to 1.5 eV too narrow, and can close."], "caution": "Some of these results are doubtful; see the notes after them.", "structure": {"origin_choice": 2, "cell": {"a": 5.729, "c": 10.033}, "sites": [["Ba", "4a", 0, 0.75, 0.125], ["Cu", "8d", 0, 0, 0.5], ["O", "8e", 0, 0.25, 0.1372]], "relaxed_in": "r²SCAN", "starting_structure": "a measured one from the Crystallography Open Database"}, "values": {"mean_linear_expansion_at_300_K_1e-6_per_K": 10.4, "expansion_by_axis_at_300_K_1e-6_per_K": {"a": 21, "b": 21, "c": -11.3}, "thermal_pressure_by_axis_at_300_K_MPa_per_K": {"a": 2.3, "b": 2.3, "c": 1.0}, "compliances_at_0_K_per_TPa": {"S11 + S12": 11.4, "S13": -4.84, "S33": 10.6}, "mean_linear_expansion_by_temperature_1e-6_per_K": {"100 K": 6.9, "200 K": 9.3, "300 K": 10.4, "400 K": 10.8, "500 K": 11.1, "700 K": 11.4, "1000 K": null, "1300 K": null}, "mean_linear_expansion_from_300_to_1000_K_1e-6_per_K": null, "fully_quasi_harmonic_expansion_at_300_K_1e-6_per_K": 11.2, "mean_gruneisen_parameter_at_300_K": 1.03, "mean_frequency_by_third_of_the_modes_cm-1": {"lowest": 74, "middle": 147, "highest": 500}, "gruneisen_parameter_by_third_of_the_modes": {"lowest": 0.6, "middle": 1.6, "highest": 0.9}, "part_of_mean_expansion_by_third_of_the_modes_1e-6_per_K": {"lowest": 2.3, "middle": 5.9, "highest": 2.2}, "thermal_pressure_at_300_K_MPa_per_K": 2.2, "zero_point_swelling_percent_of_volume": 0.53, "volume_at_300_K_Å3_per_atom": 16.66, "density_at_300_K_g_per_cm3": 5.91, "static_bulk_modulus_GPa": 73, "bulk_modulus_at_0_K_GPa": 71, "bulk_modulus_at_300_K_GPa": 70, "heat_capacity_at_constant_pressure_at_300_K_J_per_K_mol_atoms": 21.6, "specific_heat_at_300_K_J_per_g_K": 0.365, "calculated_wavevectors": [{"at": "q = (1/4, 1/4, 1/2)", "percent_of_zone": 50.0, "modes_as_cm-1_and_gruneisen_parameter": [[47, -0.3], [49, 1.7], [55, 1.4], [70, -0.7], [72, -0.5], [80, 1.3], [80, 1.1], [86, 0.3], [99, 0.0], [107, 2.6], [110, 2.8], [113, -0.1], [120, 1.5], [120, 2.2], [130, 1.8], [132, 1.3], [178, 0.74], [181, 0.91], [190, 1.18], [196, 2.36], [257, 1.24], [272, 1.51], [489, 1.13], [506, 1.1], [542, 0.64], [548, 0.4], [577, 0.56], [587, 0.75], [607, 0.43], [619, 0.41]]}, {"at": "q = (1/4, 1/4, 0)", "percent_of_zone": 25.0, "modes_as_cm-1_and_gruneisen_parameter": [[34, -0.3], [46, 2.4], [67, 0.3], [72, -0.9], [72, -0.8], [73, 2.0], [84, 1.2], [86, 1.0], [93, 1.5], [107, -0.1], [112, 1.6], [113, 0.5], [117, 3.5], [129, 1.8], [131, 1.4], [134, 1.6], [175, 0.69], [181, 0.52], [185, 1.62], [201, 2.09], [255, 1.21], [282, 1.59], [487, 1.13], [506, 1.08], [532, 0.61], [550, 0.52], [576, 0.59], [583, 0.69], [605, 0.43], [629, 0.37]]}, {"at": "q = (1/4, 1/4, 1)", "percent_of_zone": 25.0, "modes_as_cm-1_and_gruneisen_parameter": [[55, 2.3], [55, 2.3], [61, -0.6], [61, -0.6], [74, -0.2], [74, -0.2], [79, 0.7], [79, 0.7], [96, -0.4], [96, -0.4], [111, 3.5], [111, 3.5], [124, 1.6], [124, 1.6], [137, 1.4], [137, 1.4], [176, 0.56], [176, 0.56], [191, 2.0], [191, 2.0], [262, 1.34], [262, 1.34], [495, 1.11], [495, 1.11], [550, 0.5], [550, 0.5], [583, 0.71], [583, 0.71], [609, 0.41], [609, 0.41]]}]}, "measured": ["Measured: volume 16.48 Å³/atom (diffraction)."], "ground_state": {"method": "r²SCAN", "program": "dft", "energy_above_hull_meV_per_atom": 0, "magnetic_order": "none"}, "notes_on_the_results": {"notes": ["As a check, a set that samples the zone more coarsely (2 special wavevectors, in supercells of up to 40 atoms) gives a mean coefficient of 10.3 × 10⁻⁶/K and a mean Grüneisen parameter of 1.03. Along an axis the two sets' coefficients differ by up to 0.3 × 10⁻⁶/K. Both sets were chosen by the learned potentials PET-OMAD and PET-MAD, which give 10.7 and 10.0 × 10⁻⁶/K for the mean coefficient, on structures that the potentials relaxed and DFT didn't.", "By 1000 K its length along an axis has changed by over 1.7%, beyond which this first-order theory isn't trusted. At face value, and if the crystal stays solid, its mean coefficients in 10⁻⁶/K are 11.5 at 1000 K, 11.6 at 1300 K and an average of 11.2 from 300 to 1000 K, none of which is counted as a result.", "In the coarser set of wavevectors, the Grüneisen parameters of the groups of modes differ by up to 0.07, and their mean frequencies by up to 1%.", "Modes with a negative Grüneisen parameter cancel 7% of what the rest adds to the mean coefficient. In the coarser set that share is 7%.", "In DFT the crystal has no imaginary mode at the wavevectors that were calculated for these numbers, near the volume that zero-point motion gives it. It is stable throughout the zone in the learned potentials PET-OMAD, PET-MAD and PET-OMat, on structures that the potentials relaxed and DFT didn't.", "A separate calculation of its harmonic spectrum, by frozen waves, found no imaginary mode at its own wavevectors."]}, "run_times": {"this_property": ["The learned potential PET-OMAD, relaxation, and quasi-harmonic phonons in supercells (10-atom unit cell): 54 s on 4 vCPUs (AMD EPYC).", "The learned potential PET-MAD, relaxation, and quasi-harmonic phonons in supercells (10-atom unit cell): 66 s on 4 vCPUs (AMD EPYC).", "The learned potential PET-OMat, relaxation, and quasi-harmonic phonons in supercells (10-atom unit cell): 56 s on 4 vCPUs (AMD EPYC).", "r²SCAN single point, 12 runs (10 atoms, 147 k-points): 10 to 15 s each on 4 vCPUs (AMD EPYC), summing to 2.3 min.", "r²SCAN single point, 68 runs (40 atoms): from 31 s (32 k-points) to 63 s (36 k-points) on 16 vCPUs (AMD EPYC), summing to 47 min.", "Together these used 13 vCPU-hours."]}}